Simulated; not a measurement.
{"formula": "Pb2(CN2)Br2", "space_group": "C2/m", "property": "relaxed structure and formation energy", "method": {"name": "r²SCAN+rVV10", "program": "dft"}, "notes": ["A learned potential took the relaxation's first steps, and DFT finished it. No distortion of lower symmetry was looked for, except any that an order of spins or orbitals brings, so the crystal may be unstable against one.", "The values with spin–orbit coupling rest on a further run, with no atom moved. All the others leave it out. In our tests on four compounds of Pb, formation energies lay 0.12 eV per atom below measured enthalpies on average without the coupling, and 0.03 below with it.", "The hull is built from a list of measured and predicted phases of these elements, in the same method. Most of those were relaxed by a learned potential and then loosely by DFT, which in a few left the potential's cell as it was.", "Without spin–orbit coupling, which lowers free atoms of Tl, Pb, Bi and Po, the cohesive energy is too high.", "Our list of phases has no other structure of this formula, so none was compared.", "Without spin–orbit coupling, the gap in r²SCAN+rVV10 of a halide of Tl or Pb is typically about 10% too narrow.", "With spin–orbit coupling a gap in r²SCAN+rVV10 is usually too narrow, so it needn't be nearer the real one than the gap without."], "values": {"formation_energy_eV_per_atom": -0.468, "energy_above_hull_meV_per_atom": 0, "cohesive_energy_eV_per_atom": 4.25, "band_gap_eV": 2.67, "gap_is_direct": false, "least_direct_gap_eV": 2.7, "density_g_per_cm3": 6.4, "volume_Å3_per_atom": 22.76, "magnetic_order": "none", "formation_energy_with_spin_orbit_eV_per_atom": -0.383, "band_gap_with_spin_orbit_eV": 2.28, "least_direct_gap_with_spin_orbit_eV": 2.38, "dimensions_of_bonding": 3, "is_polar": false, "nearest_neighbours_Å": {"C–N": 1.23, "Pb–N": 2.54, "Pb–Br": 3.04}, "neighbours": {"Pb": "3 N (1 at 2.54 and 2 at 2.65 Å) and 4 Br (2 at 3.04, 1 at 3.14 and 1 at 3.43 Å)", "C": "2 N at 1.23 Å (180° apart)", "N": "1 C at 1.23 Å and 3 Pb (1 at 2.54 and 2 at 2.65 Å)", "Br": "4 Pb (2 at 3.04, 1 at 3.14 and 1 at 3.43 Å)"}, "shortest_distances_of_other_pairs_Å": {"Pb–C": 3.3, "Pb–Pb": 3.96}, "lowest_mixture_of_other_formulas": [{"formula": "PbBr2", "space_group": "Pnma", "share_of_atoms": 0.429, "formation_energy_eV_per_atom": -1.055, "structure_is_from": "the Materials Project"}, {"formula": "N2", "space_group": "P4_2/mnm", "share_of_atoms": 0.286, "formation_energy_eV_per_atom": -0.047, "structure_is_from": "the Materials Project"}, {"formula": "C", "share_of_atoms": 0.143}, {"formula": "Pb", "share_of_atoms": 0.143}], "energy_above_that_mixture_meV_per_atom": -3}, "structure": {"cell": {"a": 9.891, "b": 4.184, "c": 7.766, "beta": 97.39}, "sites": [["Pb", "4i", 0.3111, 0, 0.2125], ["C", "2a", 0, 0, 0], ["N", "4i", 0.1176, 0, 0.9638], ["Br", "4i", 0.3745, 0, 0.657]], "relaxed_in": "r²SCAN+rVV10", "before_relaxation": {"source": "a calculated one from the Alexandria database", "space_group": "C2/m", "cell": {"a": 9.898, "b": 4.283, "c": 8.133, "beta": 96.57}, "sites": [["Pb", "4i", 0.3057, 0, 0.2066], ["C", "2a", 0, 0, 0], ["N", "4i", 0.1191, 0, 0.9664], ["Br", "4i", 0.3727, 0, 0.6582]]}}, "notes_on_the_results": {"notes": ["Through its 3 N and 4 Br, Pb shares edges with 7 Pb, and corners with 4 Pb. That count leaves out C.", "The formation energy is relative to fcc Pb, graphite, N₂ molecules and solid Br₂.", "No moments survive from a start with parallel spins.", "The band gap is indirect, from the zone-boundary point k = (1, 0, −0.5) to a point near k = (0.85, 0, −0.41). At their nearest, the two edges' k-points lie 0.11 Å⁻¹ apart. The least direct gap lies at the zone-boundary point k = (1, 0, −0.5). Here k is in the reciprocal axes of the conventional cell."], "on_the_method": {"known_error": "On compounds with a large volume per atom in our tests, it missed measured formation enthalpies by 0.06 eV per atom and volumes by 1.7% on average. Its competing phases and elements may have used any of our builds. Put on one zero, their energies agreed within 0.13 meV per atom in nine of ten, but about one magnetic run in fifty ended in another state."}}, "run_times": {"relaxation_and_ground_state": ["The learned potential PET-MAD, first guess at the structure, which DFT may not use (7 atoms): 14 s on 4 vCPUs (AMD EPYC).", "r²SCAN+rVV10 single point, 2 runs (7 atoms): 7 s (50 k-points) and 11 s (72 k-points, spin-polarised) on 4 vCPUs (Intel Xeon).", "r²SCAN+rVV10 relaxation (7 atoms, 72 k-points, 8 steps): 14 s on 4 vCPUs (Intel Xeon).", "r²SCAN+rVV10 relaxation (7 atoms, 240 k-points, 2 steps): 7 s on 16 vCPUs (Intel Xeon).", "r²SCAN+rVV10 single point with band energies (7 atoms, 60 k-points, bands at 132 k-points): 3 s on 16 vCPUs (AMD EPYC).", "r²SCAN+rVV10 single point with band energies, 2 runs (7 atoms, 60 k-points): 7 s (bands at 22 k-points) and 10 s (bands at 55 k-points) on 4 vCPUs (Intel Xeon).", "r²SCAN+rVV10+SOC single point with band energies, 2 runs (7 atoms, 50 k-points): 4 s (with a search for the band edges over many further k-points) and 8 s (bands at 12 k-points) on 16 vCPUs.", "Together these used 10 vCPU-minutes."]}}